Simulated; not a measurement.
{"formula": "ZnCo3F8", "space_group": "C222", "property": "lattice thermal conductivity", "of": {"temperature_K": 300}, "method": {"name": "the phonons' Boltzmann equation with three-phonon, four-phonon and isotope scattering but none by spins, and wave-like tunnelling between branches, on forces from r²SCAN+U", "program": "The DFT code, phono3py 4.13 and FourPhonon 1.3, with our own scripts for the force constants", "known_error": "In our test of r²SCAN near 300 K on 44 crystals that are bonded in three dimensions, it lay typically 13% above single crystals' measured values and 50% above polycrystals', and one in ten was off by a factor of 2. None of those was a metal or a magnet, or held hydrogen."}, "notes": ["The crystal is taken as perfectly ordered, and any mixing of its elements on one kind of site, as in a solid solution, would usually lower the conductivity, and greatly if their masses differ widely.", "The conductivity is a mean over directions, for the perfect lattice as it is at 0 K, whether or not that survives to this temperature.", "The force constants were fitted to the forces in 118 randomly displaced supercells, with Born charges found by perturbation theory with PBEsol+U, on the crystal as relaxed in that, with a U of 3.32 eV on Co.", "The strongest bonds set the cubic forces' share, which says little of a loosely held atom.", "The carriers' medians are weighted by the heat that each mode carries, and that of the free path needn't be the product of the other two. These medians follow whichever modes still carry the heat, so more scattering can raise them.", "Branches are counted from the lowest at each wavevector.", "The phonons' mesh has 810 wavevectors, and a listed mode's share of the heat is that of all its equivalent wavevectors together. The modes nearest Γ also stand for the longer waves that the mesh misses, so their shares, and those of the lowest frequencies, depend on the mesh.", "Tunnelling between branches is in the conductivity, and is left out of the shares of the heat and of the medians.", "An element's sites are numbered in the order in which the structure lists them.", "The heat capacity and the diffusivity too are the vibrations' alone.", "Wavevectors q are in the reciprocal axes of the conventional cell.", "The remaining notes are on the crystal's structure and ground state.", "In our tests on five chlorides and bromides, the gap in r²SCAN with a U was up to 1.5 eV too narrow. We have tested no fluoride, whose gap may be several eV too narrow.", "r²SCAN+U can choose the wrong magnetic order, or give one to a crystal that really has none."], "caution": "Some of these results are doubtful; see the notes after them.", "values": {"conductivity_W_per_m_K": 4.3, "conductivity_by_axis_W_per_m_K": {"a": 4.4, "b": 4.8, "c": 3.6}, "isotopically_pure_conductivity_W_per_m_K": 4.3, "conductivity_in_100_nm_grains_W_per_m_K": 3.3, "conductivity_by_axis_within_one_100_nm_grain_W_per_m_K": {"a": 3.4, "b": 3.6, "c": 2.9}, "frequency_below_which_heat_is_carried_in_100_nm_grains_cm-1": {"50%": 64, "90%": 176}, "percent_of_heat_by_the_lowest_three_branches_in_100_nm_grains": 70, "lattice_thermal_diffusivity_mm2_per_s": 1.6, "isochoric_heat_capacity_MJ_per_m3_K": 2.72, "heat_carriers": {"median_free_path_nm": 20, "median_speed_km_per_s": 2.2, "median_lifetime_ps": 8.7, "percent_of_heat_capacity_that_carries_half_the_heat": 1.6}, "frequency_below_which_heat_is_carried_cm-1": {"50%": 54, "90%": 152}, "percent_of_heat_by_frequency_cm-1": {"0 to 25": 15, "25 to 50": 30, "50 to 75": 26, "75 to 100": 10, "100 to 125": 5, "125 to 150": 3, "150 to 175": 3, "175 to 200": 2, "200 to 225": 1, "over 225": 4}, "percent_of_heat_by_branch": {"1": 31, "2": 25, "3": 21, "4": 3, "5": 4, "6": 2, "7 to 36": 14}, "modes_that_carry_the_most_heat": [{"branch": 3, "at": "q = (0, 1/5, 0)", "equivalent_wavevectors": 2, "frequency_cm-1": 31, "speed_km_per_s": 4.3, "lifetime_ps": 51, "percent_of_heat": 3.2}, {"branch": 2, "at": "q = (1/9, 0, 1/9)", "equivalent_wavevectors": 4, "frequency_cm-1": 23, "speed_km_per_s": 2.4, "lifetime_ps": 64, "percent_of_heat": 2.0}, {"branch": 3, "at": "q = (1/9, 1/5, 0)", "equivalent_wavevectors": 4, "frequency_cm-1": 43, "speed_km_per_s": 4.2, "lifetime_ps": 18, "percent_of_heat": 1.7}, {"branch": 2, "at": "q = (1/9, 1/5, 1/9)", "equivalent_wavevectors": 8, "frequency_cm-1": 30, "speed_km_per_s": 2.5, "lifetime_ps": 29, "percent_of_heat": 1.7}, {"branch": 1, "at": "q = (1/9, 0, 0)", "equivalent_wavevectors": 2, "frequency_cm-1": 16, "speed_km_per_s": 2.4, "lifetime_ps": 85, "percent_of_heat": 1.6}, {"branch": 3, "at": "q = (1/9, 0, 0)", "equivalent_wavevectors": 2, "frequency_cm-1": 29, "speed_km_per_s": 4.1, "lifetime_ps": 28, "percent_of_heat": 1.5}, {"branch": 3, "at": "q = (0, 0, 1/9)", "equivalent_wavevectors": 2, "frequency_cm-1": 34, "speed_km_per_s": 5.5, "lifetime_ps": 19, "percent_of_heat": 1.5}, {"branch": 1, "at": "q = (1/9, 0, 1/9)", "equivalent_wavevectors": 4, "frequency_cm-1": 20, "speed_km_per_s": 2.3, "lifetime_ps": 52, "percent_of_heat": 1.4}], "heat_capacity_weighted_anharmonic_linewidth_percent_of_frequency": 3.4, "cubic_forces_at_classical_thermal_displacements_percent_of_harmonic": 23, "four_phonon_percent_of_heat_carrying_phonons_scattering": 11, "tunnelling_percent_of_conductivity": 10}, "structure": {"cell": {"a": 5.436, "b": 9.515, "c": 6.083}, "sites": [["Zn", "2a", 0, 0, 0], ["Co", "2d", 0, 0, 0.5], ["Co", "4k", 0.25, 0.25, 0.2487], ["F", "4g", 0, 0.215, 0], ["F", "4h", 0, 0.2145, 0.5], ["F", "8l", 0.2403, 0.0339, 0.2474]], "relaxed_in": "r²SCAN+U (U = 2.3 eV on Co)", "starting_structure": "a calculated one from the Alexandria database"}, "ground_state": {"method": "r²SCAN+U", "program": "dft", "energy_above_hull_meV_per_atom": 86, "magnetic_order": "ferrimagnetic", "kind_of_order_is_decided_in_this_method": false}, "notes_on_the_results": {"notes": ["Those differ slightly, which adds to the error of any difference between the runs, and can by itself fail a check.", "The forces are those of the ferrimagnetic state that was calculated, at 0 K. Its spins or orbitals then have less symmetry than the crystal, so the fit averages the force constants over their domains, and misses the harmonic forces by 1.3%. Heat that the spins carry is left out, and so is their scattering of phonons. That scattering would lower the lattice's part, above all where the spins are disordered. In our test at 300 K, MnF₂, MnO and MnTe, and NiO and Fe₂O₃ with a U, came out at 0.7 to 1.4 times their measured conductivities, but Cr₂O₃ at 3.4 times.", "The conductivity would be 11% higher without four-phonon scattering, and unchanged in the relaxation-time approximation.", "Our own correction for the longest sound waves, which phono3py's mesh samples poorly, gives 10% of the conductivity.", "The grains' walls are taken to scatter every phonon. The conductivity in grains includes 0.42 W/(m K) of tunnelling, which was calculated again with the walls' scattering added to the modes' widths. The values by axis within one grain include tunnelling.", "Tunnelling isn't calculated again for the mean values without four-phonon scattering and with one isotope of each element, but is held at 0.42 W/(m K).", "By the fitted force constants, the lowest optical mode at Γ is 72 cm⁻¹, with 81% of its kinetic energy on F (42% on F2 and 34% on F1) and 13% on Zn; and the lowest mode of the waves that double the cell, at q = (0, 0, 1/2), is 39 cm⁻¹, with 37% of its kinetic energy on Zn, 36% on F (19% on F3 and 10% on F1) and 27% on Co (15% on Co2 and 12% on Co1). Under 40 cm⁻¹ the fit can be off by tens of cm⁻¹, and can hide a weak instability. A mode can be low because its atoms are heavy, so these shares needn't show which atom is held most loosely.", "A separate calculation of its harmonic spectrum, by frozen waves, found no imaginary mode at its own wavevectors.", "The remaining notes are on the crystal's structure and ground state.", "The magnetic order is undecided, since the lowest states are too close to rank with confidence."]}, "run_times": {"this_property": ["Drawing of randomly displaced supercells: 1 s on 4 vCPUs (Intel Xeon).", "r²SCAN+U single point, 115 runs (spin-polarised): from 15 s (36 atoms, 2×2×2 k-mesh) to 5.7 min (60 atoms, 12 k-points) on 16 vCPUs, summing to 2.8 h.", "r²SCAN+U single point, 6 runs (36 atoms, 6 k-points, spin-polarised): 80 s to 4.3 min each on 4 vCPUs (Intel Xeon), summing to 13 min.", "r²SCAN+U single point (48 atoms, 6 k-points, spin-polarised): 4.7 min on 16 vCPUs (AMD EPYC).", "PBEsol+U single point, 5 runs (12 atoms, spin-polarised): from 10 s (32 k-points, light settings) to 57 s (240 k-points) on 4 vCPUs (Intel Xeon), summing to 2.4 min.", "PBEsol+U search for the lowest filling of the orbitals, 2 runs (12 atoms, 20 k-points, spin-polarised, light settings): 12 s to 2.3 min each on 4 vCPUs (Intel Xeon).", "PBEsol+U relaxation (12 atoms, 60 k-points, spin-polarised, 4 steps): 33 s on 4 vCPUs (Intel Xeon).", "PBEsol+U single point with band energies, 2 runs (12 atoms, 240 k-points, spin-polarised): 41 s (bands at 148 k-points) and 43 s (bands at 20 k-points) on 16 vCPUs.", "PBEsol+U DFPT permittivity and Born charges with their ground state (12 atoms, 60 k-points, spin-polarised): 3.8 min on 16 vCPUs (Intel Xeon).", "phono3py and FourPhonon, phonon Boltzmann transport with three-phonon scattering and randomly sampled four-phonon processes, after a fit of force constants to given forces (12 atoms, 810 three-phonon q-points): 4.5 min on 16 vCPUs (Intel Xeon).", "Together these used 51 vCPU-hours."]}}